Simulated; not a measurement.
{"formula": "Na5SiAs3", "space_group": "P2_1/c", "property": "refractive index and optical absorption", "method": {"name": "r²SCAN by independent particles, moved to HSE06's gap, without excitons, local fields, phonons or spin–orbit coupling", "program": "dft", "known_error": "In our tests on 54 crystals with direct gaps over 1.2 eV, it missed the refractive index measured below the gap by 3% on average, while Abbe numbers were about a quarter too high, and absorption near the edge was often only half the measured."}, "notes": ["The onsets share the error of HSE06's gap. In our tests on 150 semiconductors to which it gave 1 to 4 eV, HSE06 missed the measured gap by 0.3 eV on average, and was up to about 1 eV too narrow in ionic ones.", "The remaining notes are on the crystal's structure and ground state.", "The gap in r²SCAN is typically 20 to 30% too narrow, by our tests."], "caution": "Some of these results are doubtful; see the notes after them.", "values": {"refractive_index_at_long_wavelengths": 2.76, "electronic_permittivity": 7.59, "refractive_index_at_589_nm": 3.4, "refractive_index_at_589_nm_by_polarisation": {"along b": 3.33, "at 26° from a": 3.41, "at 57° from c": 3.45}, "birefringence_at_long_wavelengths": 0.078, "birefringence_at_589_nm": 0.122, "abbe_number": null, "onset_of_direct_absorption_at_1_per_μm_eV": 1.73, "onset_above_band_gap_eV": 0.12, "onset_of_direct_absorption_at_10_per_μm_eV": 2.26, "direct_absorption_at_589_nm_per_μm": 5.5, "efficiency_of_an_ideal_solar_cell_0.5_μm_thick_by_direct_absorption_percent": 26.5}, "structure": {"cell": {"a": 8.153, "b": 7.475, "c": 15.724, "beta": 121.57}, "sites": [["Na", "4e", 0.0037, 0.1633, 0.081], ["Na", "4e", 0.0717, 0.0054, 0.7571], ["Na", "4e", 0.2639, 0.5161, 0.0875], ["Na", "4e", 0.318, 0.6521, 0.7418], ["Na", "4e", 0.4174, 0.0299, 0.0825], ["Si", "4e", 0.343, 0.1406, 0.4149], ["As", "4e", 0.0778, 0.2392, 0.9197], ["As", "4e", 0.347, 0.6848, 0.934], ["As", "4e", 0.3561, 0.2338, 0.275]], "relaxed_in": "r²SCAN", "starting_structure": "a measured one from the Crystallography Open Database"}, "ground_state": {"method": "r²SCAN", "program": "dft", "energy_above_hull_meV_per_atom": 0, "magnetic_order": "none"}, "notes_on_the_results": {"notes": ["Every transition is moved up by 0.17 eV, which makes the least direct gap 1.63 eV, as in HSE06. The band gap in HSE06 is 1.61 eV, and without phonons nothing is absorbed between the two.", "The transition across r²SCAN's least direct gap, at Γ, is weak: its Kane energy 2|p|²/m is 0.18 eV, as a mean over polarisations. The first transition at that point whose mean Kane energy is 1 eV or more lies 0.10 eV higher.", "Some polarisation reaches 1 per μm at 1.67 eV, and at 1.84 eV all of them do, a spread of 0.17 eV. The first polarisation lies at 28° from a and the last at 49° from a, 77° apart.", "Up to 9 eV, the mean ε₂, smoothed by 0.1 eV, has peaks of 9.9 at 3.5 eV and 9.9 at 4.8 eV.", "Light of 589 nm lies above the direct gap, so the index there is the real part of a complex one, which we haven't tested and which can change fast with the wavelength. The mean index rises by 0.0790 from 656 to 486 nm, for an Abbe number of 30.5, which doesn't count, since the crystal absorbs at or near those wavelengths.", "Sunlight (AM1.5G) offers 25.3 mA/cm² above the band gap of 1.61 eV, of which a film 500 nm thick on a mirror, with no reflection at its front, absorbs 22.1. With only the radiative loss of a perfect absorber with that gap, a film's efficiency would be 26.5%."]}, "run_times": {"this_property": ["HSE06 single point with band energies (36 atoms, 12 k-points, bands at 9 k-points): 50 s on 32 vCPUs (AMD EPYC).", "r²SCAN single point with independent-particle optics (36 atoms, 24 k-points, 12-point k-mesh for the optics, 340 bands, k·p interpolation between the k-points): 77 s on 16 vCPUs (AMD EPYC).", "r²SCAN single point with independent-particle optics (36 atoms, 24 k-points, 1 k-point for the optics, 52 empty bands): 31 s on 16 vCPUs (AMD EPYC).", "Together these used 55 vCPU-minutes."]}}